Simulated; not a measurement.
{"title": "On MgCl₂(10-14), one Mg atom takes 1 Me₂amd in exchange for the surface's halide", "sort": "ligand exchange", "process": "A model of a step in thermal atomic layer etching. Materials and reagents are varied systematically, so this pair needn't be a known or workable etch.", "surface": "MgCl₂(10-14). The reacting atom is one of the top Mg atoms, chosen for its low coordination. It starts with 5 Cl as neighbours, of which no Cl is terminal.", "notation": "Each energy is that of its equation's right side less the left, so it's negative where energy is released. What isn't in square brackets is a gas. Me₂amd is N,N'-dimethylacetamidinate.", "series": [{"series": "On chlorides, heavier halides and chlorinated surfaces, a metal atom takes 1 Me₂amd in exchange for the surface's halide", "what_changes": "the surface", "here": "MgCl₂(10-14)"}, {"series": "On the (10-14) face of a dichloride of the CdCl₂ type, a metal atom takes 1 Me₂amd in exchange for the surface's halide", "what_changes": "the compound", "here": "MgCl₂"}, {"series": "On MgCl₂(10-14), one Mg atom takes 1 of an anionic ligand in exchange for the surface's halide", "what_changes": "the ligand", "here": "Me₂amd"}, {"series": "On MgCl₂(10-14), one Mg atom takes one Me₂amd after another", "what_changes": "their number", "here": 1}], "method": {"slab": "The slab was cut from the crystal, at r²SCAN+rVV10's lattice, as a stoichiometric and nonpolar one whose ending the learned potential PET-MAD chose. Both its sides were relaxed in r²SCAN+rVV10 before its lowest atoms were held. For this record DFT relaxed all but the 18 held atoms of the slab's 72 (Mg₂₄Cl₄₈), in a periodic cell of 13.03 by 13.03 Å at 113° (1.56 nm²) that is 27.5 Å high.", "dft": "Plane-wave PAW DFT in our DFT code, with a cutoff of 570 eV (around which the plane waves fade out), the Γ point alone, Gaussian smearing of 0.02 eV and a dipole correction. Each gas is one molecule in a box, at the same cutoff. Structures were converged on r²SCAN+rVV10's own forces, to 0.03 eV/Å unless a doubt says otherwise, by our optimiser, in which a learned potential only chooses the next point. Each energy is then a single point with a search for lower electronic states, magnetic ones included. The values in HSE06-D3(BJ), rev-vdW-DF2, RPBE and ωB97M-V are such single points on r²SCAN+rVV10's structures, and not those methods' own minima or saddles. RPBE has no dispersion term, so can put a state that dispersion binds, as it does a large adsorbed molecule, far too high.", "search": "Each changed surface was searched with the potential PET-MAD-S 1.6, learned from r²SCAN without spin, with D3(BJ) added, in 144 to 480 relaxations from random starts, short hot dynamics, ligands placed anew and hops of anions. Only forms in which every ligand is whole and bonded to the reacting atom, and no other metal atom has moved by over 1.6 Å, were counted. Those counts include a deeper search, from new starts and with more moves of anions, for the surface without its Mg atom and 2 Cl. The vacancy was also searched without the limit on moves, which gained 0.1 eV at most. Molecules' shapes and spins were searched with the learned potential OrbMol-v2. DFT relaxed the lowest one or few of each, and its own lowest is given. A lower form may exist.", "crystal": "The bulk crystal is MgCl₂ in the space group R-3m, relaxed in r²SCAN+rVV10, with a 7×7×7 mesh of k-points."}, "known_errors": ["This sort missed our check against the temperatures at which chlorosilanes and TiCl₄ begin to etch fluoride powders, which tests only an order. Over 17 cases, the energy of an atom's whole removal from one flat face in r²SCAN+rVV10 put 28 of 38 like pairs (74%) in the measured order, where the mark was 75% and chance gives 50%. Those cases rest on seven slabs, and no other ligand or sort of surface was tested.", "A search with twice the effort and another seed led DFT to a form of one of the changed surfaces over 0.1 eV lower in 11 of 46 repeated cases (by up to 1.33 eV). Those repeats were made without any deeper search. On halides, slabs with 1.5 to 2.1 times the atoms changed 12 cases' energies by 0.076 eV on average (2.1% of their mean size), and by at most 0.22. VASP, on the same structures and where it found the same total moments, changed 26 cases' energies by 0.035 eV on average (1.3% of their mean size), and by at most 0.18. A finer k-mesh changed 24 cases' energies by 0.007 eV on average (0.2% of their mean size), and by at most 0.08.", "With two or more ligands on the atom, one search alone can miss a far lower form. ", "Molecules and crystals passed our check of the changes between like cases, against measured or tabulated enthalpies, which include the vibrations that these energies lack. r²SCAN+rVV10's mean errors, with their shares of the enthalpies' mean size, were 0.17 eV (5%) for 19 sublimations of halides, 0.10 eV (9%) for 13 gaseous dimers and adducts, 0.31 eV (33%) for 9 gas reactions that each exchange two to four F for Cl (half of it from InF₃ alone) and 0.33 eV (35%) for 4 reactions that form gaseous acetylacetonates. In the first two groups its values mostly lie above the enthalpies. On r²SCAN+rVV10's structures the four shares were 4, 8, 50 and 52% in HSE06-D3(BJ); 11, 10, 39 and 46% in rev-vdW-DF2; 43, 42, 41 and 53% in RPBE; 4, 5, 35 and 24% in ωB97M-V.", "Energies are electronic ones, extrapolated to no smearing, with no zero-point, thermal or entropy terms and no spin–orbit coupling. They hold for this slab and coverage, and the slab's size wasn't varied for this case.", "These are differences between minima. No barrier was calculated, nor any decomposition of the ligands, and each gas is the one written molecule, though some would condense or form larger ones."], "values": [{"quantity": "energy to take up the last ligand from its acid", "definition": "[the starting surface] + H(Me₂amd) → [the surface with 1 Me₂amd on its Mg atom and 1 Cl fewer] + HCl", "eV": {"r²SCAN+rVV10": 0.41, "HSE06-D3(BJ)": 0.41, "rev-vdW-DF2": 0.37, "RPBE": 0.89, "ωB97M-V": 0.33}, "agreement": "The 4 methods with dispersion agree on the sign, and span 0.08 eV, or 20% of r²SCAN+rVV10's value. RPBE, without dispersion, has the same sign as r²SCAN+rVV10."}, {"quantity": "energy for the atom to leave with its ligands", "definition": "[the surface with 1 Me₂amd on its Mg atom and 1 Cl fewer] → [the surface without its Mg atom and 2 Cl] + MgCl(Me₂amd)", "eV": {"r²SCAN+rVV10": 3.08, "HSE06-D3(BJ)": 3.17, "rev-vdW-DF2": 2.79, "RPBE": 1.3, "ωB97M-V": 3.19}, "agreement": "The 4 methods with dispersion agree on the sign, and span 0.40 eV, or 13% of r²SCAN+rVV10's value. RPBE, without dispersion, has the same sign as r²SCAN+rVV10."}, {"quantity": "energy for the atom to leave as its plain halide", "definition": "[the starting surface] → [the surface without its Mg atom and 2 Cl] + MgCl₂", "eV": {"r²SCAN+rVV10": 3.39, "HSE06-D3(BJ)": 3.48, "rev-vdW-DF2": 3.07, "RPBE": 1.98, "ωB97M-V": 3.39}, "agreement": "The 4 methods with dispersion agree on the sign, and span 0.41 eV, or 12% of r²SCAN+rVV10's value. RPBE, without dispersion, has the same sign as r²SCAN+rVV10."}, {"quantity": "energy of the whole removal from this site", "definition": "[the starting surface] + H(Me₂amd) → [the surface without its Mg atom and 2 Cl] + MgCl(Me₂amd) + HCl", "eV": {"r²SCAN+rVV10": 3.48, "HSE06-D3(BJ)": 3.59, "rev-vdW-DF2": 3.16, "RPBE": 2.19, "ωB97M-V": 3.52}, "agreement": "The 4 methods with dispersion agree on the sign, and span 0.43 eV, or 12% of r²SCAN+rVV10's value. RPBE, without dispersion, has the same sign as r²SCAN+rVV10."}, {"quantity": "energy of the whole removal from the bulk crystal", "definition": "[one Mg atom's share of the bulk crystal] + H(Me₂amd) → MgCl(Me₂amd) + HCl", "eV": {"r²SCAN+rVV10": 2.8, "HSE06-D3(BJ)": 2.89, "rev-vdW-DF2": 2.51, "RPBE": 1.73, "ωB97M-V": 2.83}, "agreement": "The 4 methods with dispersion agree on the sign, and span 0.38 eV, or 14% of r²SCAN+rVV10's value. RPBE, without dispersion, has the same sign as r²SCAN+rVV10."}], "states": {"about": "All of these are r²SCAN+rVV10's, unless a key names another method. An atom's number is its place in the cell, and a bonded neighbour is any atom within about 1.3 times the sum of the covalent radii. A slab's gap and edges are those of the whole thin slab at its k-points, surface states and underside included, so they aren't the material's own. Where a molecule has no bound empty level, its LUMO is a state of its box. The dipole is the whole cell's, and is positive where its positive end is on top. Numbers differ from state to state. Positions are those of the reacting atom, its ligands and their bonded neighbours, or of the atoms around a vacancy, with the vacuum along +z.", "each": [{"state": "the starting surface", "formula": "Mg₂₄Cl₄₈", "bonded_neighbours_Å": {"Mg24": "Cl66 2.39, Cl61 2.39, Cl48 2.44, Cl58 2.56, Cl59 2.56"}, "bonds_that_tie_it_to_the_surface_Å": {"Mg24": [2.39, 2.39, 2.44, 2.56, 2.56]}, "bader_charges_e": {"Mg24": 1.74}, "gap_eV": {"r²SCAN+rVV10": 6.11, "HSE06-D3(BJ)": 6.69}, "band_edges_from_the_vacuum_eV": {"r²SCAN+rVV10": {"highest_filled": -7.84, "lowest_empty": -1.73}, "HSE06-D3(BJ)": {"highest_filled": -8.43, "lowest_empty": -1.74}}, "dipole_e_Å": 0.01, "positions_Å": "Mg24 9.83 1.74 13.87; Cl48 9.98 1.96 11.45; Cl58 9.31 4.24 13.98; Cl59 12.34 2.24 13.98; Cl61 10.53 -0.49 14.39; Cl66 7.51 1.51 14.39"}, {"state": "the surface with 1 Me₂amd on its Mg atom and 1 Cl fewer", "formula": "Mg₂₄C₄H₉N₂Cl₄₇", "other_starts_relaxed_by_dft_lie_higher_by_eV": [0.0, 0.0], "bonded_neighbours_Å": {"Mg24": "N72 2.08, N76 2.18, Cl65 2.48, Cl58 2.56, Cl48 2.57, Cl59 2.63, C74 2.51"}, "bonds_that_tie_it_to_the_surface_Å": {"Mg24": [2.48, 2.56, 2.57, 2.63]}, "ligands'_bonds_to_metal_atoms_Å": ["Me₂amd: N72–Mg24 2.08, C74–Mg24 2.51, N76–Mg15 2.12, N76–Mg24 2.18"], "rise_from_its_starting_place_Å": 0.41, "bader_charges_e": {"Mg24": 1.74, "N72": -1.38, "N76": -1.42, "sum over the ligands": -0.83}, "gap_eV": {"r²SCAN+rVV10": 4.62, "HSE06-D3(BJ)": 5.22}, "band_edges_from_the_vacuum_eV": {"r²SCAN+rVV10": {"highest_filled": -5.77, "lowest_empty": -1.16}, "HSE06-D3(BJ)": {"highest_filled": -6.38, "lowest_empty": -1.15}}, "dipole_e_Å": 0.52, "positions_Å": "Mg15 12.88 0.05 14.03; Mg24 10.08 2.02 14.28; Cl48 10.06 2.02 11.71; Cl58 9.31 4.45 14.06; Cl59 12.64 2.52 13.97; Cl65 7.65 1.57 14.43; N72 10.55 1.68 16.28; C73 10.47 2.25 17.61; C74 10.74 0.41 16.09; C75 10.77 -0.63 17.17; N76 10.89 0.05 14.76; C77 10.25 -1.23 14.40; H78 9.57 1.92 18.14; H79 11.34 2.00 18.23; H80 10.42 3.34 17.52; H81 11.48 -1.42 16.94; H82 9.78 -1.09 17.24; H83 11.00 -0.19 18.14; H84 10.37 -1.39 13.33; H85 10.67 -2.10 14.92; H86 9.17 -1.19 14.61"}, {"state": "H(Me₂amd)", "formula": "C₄H₁₀N₂", "other_starts_relaxed_by_dft_lie_higher_by_eV": [0.05], "bonded_neighbours_Å": {"H1": "N2 1.00"}, "bader_charges_e": {"H1": 0.39, "N6": -1.24}}, {"state": "HCl", "formula": "HCl", "bonded_neighbours_Å": {"H1": "Cl2 1.28"}, "bader_charges_e": {"H1": 0.29, "Cl2": -0.29}}, {"state": "the surface without its Mg atom and 2 Cl", "formula": "Mg₂₃Cl₄₆", "bonded_neighbours_Å": {"Cl46": "Mg20 2.39, Mg17 2.39", "Cl63": "Mg23 2.30, Mg17 2.50", "Cl57": "Mg15 2.29, Mg20 2.50", "Mg17": "Cl46 2.39, Cl63 2.50, Cl49 2.51, Cl56 2.58, Cl44 2.59, Cl32 2.61", "Mg23": "Cl63 2.30, Cl62 2.34, Cl56 2.39, Cl54 2.40", "Mg15": "Cl57 2.29, Cl59 2.34, Cl47 2.39, Cl58 2.40", "Cl56": "Mg23 2.39, Mg14 2.50, Mg17 2.58", "Mg14": "Cl44 2.46, Cl31 2.47, Cl40 2.47, Cl56 2.50, Cl41 2.53, Cl54 2.54"}, "gap_eV": {"r²SCAN+rVV10": 5.61, "HSE06-D3(BJ)": 6.21}, "dipole_e_Å": 0.23, "positions_Å": "Mg14 6.40 6.47 11.41; Mg15 13.34 -0.01 13.90; Mg17 9.42 4.27 11.63; Mg23 6.79 4.21 13.86; Cl46 9.98 1.95 11.47; Cl56 6.86 4.01 11.48; Cl57 12.39 2.07 14.11; Cl63 9.07 4.16 14.10"}, {"state": "MgCl(Me₂amd)", "formula": "MgC₄H₉N₂Cl", "bonded_neighbours_Å": {"Mg1": "N3 2.01, N7 2.02, Cl2 2.20, C5 2.39"}, "bader_charges_e": {"Mg1": 1.71, "Cl2": -0.88, "N3": -1.41, "N7": -1.41}, "homo_lumo_gap_eV": {"r²SCAN+rVV10": 4.38, "HSE06-D3(BJ)": 4.97}, "positions_Å": "Mg1 10.24 9.44 8.18; Cl2 11.76 10.79 7.34; N3 8.44 8.58 7.92; C4 7.25 8.37 7.13; C5 8.59 7.97 9.10; C6 7.53 7.06 9.65; N7 9.73 8.25 9.73; C8 10.05 7.67 11.01; H9 7.32 8.95 6.22; H10 6.33 8.69 7.65; H11 7.10 7.32 6.85; H12 7.79 6.67 10.64; H13 7.38 6.22 8.97; H14 6.58 7.58 9.72; H15 9.34 7.96 11.80; H16 10.10 6.58 10.99; H17 11.03 8.03 11.32"}, {"state": "MgCl₂", "formula": "MgCl₂", "bonded_neighbours_Å": {"Mg1": "Cl3 2.17, Cl2 2.17"}, "bader_charges_e": {"Mg1": 1.7, "Cl3": -0.85}}]}, "run_times": ["r²SCAN+rVV10 relaxation in our DFT code, with the learned potential PET-MAD choosing the steps, 6 runs (69 to 86 atoms): 32 to 125 s each on 16 vCPUs (AMD EPYC, Intel Xeon).", "r²SCAN+rVV10 single point in our DFT code, with a search for lower electronic states, 6 runs (69 to 86 atoms): 41 to 202 s each on 16 vCPUs (AMD EPYC, Intel Xeon).", "search for low forms with the learned potential PET-MAD and D3(BJ), 5 runs (69 to 86 atoms): 631 to 1,214 s each on 16 vCPUs (AMD EPYC, Intel Xeon).", "search for low forms with the learned potential PET-MAD and D3(BJ) (72 atoms): 711 s on 32 vCPUs (AMD EPYC).", "rev-vdW-DF2 single point in our DFT code, with a search for lower electronic states, 4 runs (69 to 86 atoms): 30 to 128 s each on 16 vCPUs (AMD EPYC, Intel Xeon).", "RPBE single point in our DFT code, with a search for lower electronic states, 4 runs (69 to 86 atoms): 20 to 33 s each on 16 vCPUs (AMD EPYC).", "HSE06-D3(BJ) single point in our DFT code, with a search for lower electronic states, 3 runs (69 to 72 atoms): 12 to 16 s each on one H200.", "ωB97M-V single point in our DFT code, with a search for lower electronic states, 3 runs (69 to 72 atoms): 26 to 29 s each on one H200.", "HSE06-D3(BJ) single point in our DFT code, with a search for lower electronic states (86 atoms): 283 s on 16 vCPUs (Intel Xeon).", "ωB97M-V single point in our DFT code, with a search for lower electronic states (86 atoms): 566 s on 16 vCPUs (AMD EPYC).", "search for a molecule's low forms with the learned potential OrbMol-v2, 4 runs (2 to 17 atoms): 8 to 80 s each on 8 vCPUs (AMD EPYC, Intel Xeon).", "r²SCAN+rVV10 relaxation of a molecule in our DFT code, with the learned potential OrbMol-v2 choosing the steps, 5 runs (2 to 17 atoms): 13 to 51 s each on 16 vCPUs (AMD EPYC).", "r²SCAN+rVV10 single point of a molecule in our DFT code, with a search for lower electronic states, 5 runs (2 to 17 atoms): 36 to 187 s each on 8 vCPUs (AMD EPYC, Intel Xeon).", "rev-vdW-DF2 single point of a molecule in our DFT code, with a search for lower electronic states, 4 runs (2 to 17 atoms): 21 to 141 s each on 8 vCPUs (AMD EPYC, Intel Xeon).", "RPBE single point of a molecule in our DFT code, with a search for lower electronic states, 4 runs (2 to 17 atoms): 9 to 66 s each on 8 vCPUs (AMD EPYC, Intel Xeon).", "HSE06-D3(BJ) single point of a molecule in our DFT code, with a search for lower electronic states (16 atoms): 27 s on 16 vCPUs (AMD EPYC).", "ωB97M-V single point of a molecule in our DFT code, with a search for lower electronic states (16 atoms): 129 s on 16 vCPUs (AMD EPYC).", "HSE06-D3(BJ) single point of a molecule in our DFT code, with a search for lower electronic states, 2 runs (2 to 3 atoms): 17 to 25 s each on 8 vCPUs (AMD EPYC).", "ωB97M-V single point of a molecule in our DFT code, with a search for lower electronic states, 2 runs (2 to 3 atoms): 52 to 60 s each on 8 vCPUs (AMD EPYC).", "HSE06-D3(BJ) single point of a molecule in our DFT code, with a search for lower electronic states (17 atoms): 11 s on one H100.", "ωB97M-V single point of a molecule in our DFT code, with a search for lower electronic states (17 atoms): 21 s on one H100.", "r²SCAN+rVV10 single point of the bulk crystal in our DFT code, with a search for lower electronic states (3 atoms): 4 s on 16 vCPUs (AMD EPYC).", "rev-vdW-DF2 single point of the bulk crystal in our DFT code, with a search for lower electronic states (3 atoms): 4 s on 16 vCPUs (AMD EPYC).", "RPBE single point of the bulk crystal in our DFT code, with a search for lower electronic states (3 atoms): 4 s on 16 vCPUs (AMD EPYC).", "HSE06-D3(BJ) single point of the bulk crystal in our DFT code, with a search for lower electronic states (3 atoms): 69 s on 16 vCPUs (AMD EPYC).", "ωB97M-V single point of the bulk crystal in our DFT code, with a search for lower electronic states (3 atoms): 16 s on one H200."]}